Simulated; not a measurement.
{"formula": "SnSe", "space_group": "Fm-3m", "property": "Seebeck coefficient against doping and temperature", "of": {"carriers": "holes"}, "method": {"name": "Boltzmann equation at a constant relaxation time, on r²SCAN's bands with spin–orbit coupling and without rVV10", "program": "The DFT code and BoltzTraP2 26.3.1", "known_error": "In our tests on 18 doped crystals with gaps under 1 eV in r²SCAN, it missed 76 measured coefficients by 24 μV/K in the median, and nine in ten by under 100."}, "notes": ["BoltzTraP2 interpolated the bands from 401 k-points that symmetry leaves distinct, and misses further points near the edges by about 1 meV.", "The undoped values hang on the gap, and the coefficient above all on the assumption that electrons and holes have the same relaxation time.", "Each mass is that of one parabolic band with as many holes and the same conductivity or Seebeck coefficient. Those are of the holes alone, and count the undoped crystal's own among them.", "While one sign of carrier conducts, the coefficient depends on how the relaxation time changes with energy, and not on its length. The second set of values has scattering in proportion to the density of states, which in doped crystals missed measurements by more, nearly always falling short, and sometimes had the wrong sign.", "Doping only moves the Fermi level in the static crystal's bands, which is crude at 10²¹ per cm³. Phonon drag and polarons are left out, and whether the crystal can be so doped or so heated isn't calculated.", "The remaining notes are on the crystal's structure and ground state.", "A real form can lie above another if it is made at high pressure or temperature. DFT can also misrank two forms, as r²SCAN puts rutile above anatase, and hcp Co above bcc.", "The ground state's two gaps alone don't show whether spin–orbit coupling has inverted the bands."], "caution": "Some of these results are doubtful; see the notes after them.", "values": {"net_doping_per_cm3": [1e+18, 1e+19, 1e+20, 1e+21], "seebeck_coefficient_microvolt_per_K": {"300 K": [166, 268, 98, 45], "600 K": [-23, 69, 169, 77], "900 K": [-6, 20, 163, 103]}, "seebeck_coefficient_with_scattering_by_density_of_states_microvolt_per_K": {"300 K": [177, 247, 77, 20], "600 K": [-1, 72, 120, 28], "900 K": [-1, 16, 103, 43]}, "conductivity_over_relaxation_time_1e18_per_ohm_m_s": {"300 K": [0.42, 2.1, 18, 150], "600 K": [4.8, 5.0, 17, 140], "900 K": [13, 13, 20, 130]}, "undoped_seebeck_coefficient_microvolt_per_K": {"300 K": -72, "600 K": -34, "900 K": -8}, "undoped_seebeck_coefficient_with_scattering_by_density_of_states_microvolt_per_K": {"300 K": -41, "600 K": -10, "900 K": -3}, "undoped_conductivity_over_relaxation_time_1e18_per_ohm_m_s": {"300 K": 0.38, "600 K": 4.8, "900 K": 13}, "undoped_carriers_of_each_sign_per_cm3": {"300 K": 7.5e+17, "600 K": 1.2e+19, "900 K": 3.9e+19}, "fermi_level_below_the_valence_band_top_eV": {"300 K": [-0.08, -0.03, 0.07, 0.32], "600 K": [-0.09, -0.07, 0.04, 0.31], "900 K": [-0.09, -0.08, 0.0, 0.29]}, "conductivity_mass_in_electron_masses": {"300 K": [0.13, 0.13, 0.15, 0.19], "600 K": [0.15, 0.16, 0.17, 0.2], "900 K": [0.17, 0.17, 0.18, 0.21]}, "seebeck_mass_in_electron_masses": {"300 K": [0.85, 0.83, 0.75, 1.5], "600 K": [0.83, 0.83, 0.86, 1.3], "900 K": [0.95, 0.95, 0.99, 1.2]}, "highest_power_factor_over_relaxation_time_1e10_W_per_m_K2_s": {"300 K": 31, "600 K": 86, "900 K": 150}, "doping_at_that_power_factor_per_cm3": {"300 K": 8e+20, "600 K": 8e+20, "900 K": 8e+20}, "seebeck_coefficient_at_that_power_factor_microvolt_per_K": {"300 K": 51, "600 K": 87, "900 K": 115}, "with_a_coefficient_of_at_least_100_microvolt_per_K": {"highest_power_factor_over_relaxation_time_1e10_W_per_m_K2_s": {"300 K": 21, "600 K": 81}, "doping_at_that_power_factor_per_cm3": {"300 K": 4e+19, "600 K": 5e+20}, "seebeck_coefficient_at_that_power_factor_microvolt_per_K": {"300 K": 167, "600 K": 100}}, "gap_of_these_bands_eV": 0.2}, "structure": {"cell": {"a": 5.982}, "sites": [["Sn", "4a", 0, 0, 0], ["Se", "4b", 0.5, 0.5, 0.5]], "relaxed_in": "r²SCAN+rVV10", "starting_structure": "a calculated one from the Materials Project"}, "ground_state": {"method": "r²SCAN+rVV10", "program": "dft", "energy_above_hull_meV_per_atom": 40, "magnetic_order": "none"}, "notes_on_the_results": {"notes": ["The undoped crystal's own electrons and holes change the coefficient by 10 μV/K or more up to 10¹⁸ per cm³ at 300 K, up to 10¹⁹ at 600 K and up to 10²⁰ at 900 K, and the second set's often at heavier doping and lower temperature too. Those values, of which some even have their sign reversed, hang on the gap, and on giving electrons and holes the same relaxation time. r²SCAN usually makes a gap too narrow. HSE06 gives these bands a gap of 0.20 eV.", "The bands have a gap of 0.20 eV, against a gap or overlap of under 0.05 eV without spin–orbit coupling.", "Within 0.3 eV of their top, the valence bands have maxima at a point near k = (0.52, 0.52, 0.43) (4 valleys). Here k is in the reciprocal axes of the conventional cell. Valleys with a barrier of under 15 meV between them count as one.", "If the real crystal has a gap, even HSE06 may leave it too narrow or closed, since the structure was relaxed without one, which can move the bonds that set it.", "The highest power factor is sought among the dopings of 10¹⁷ to 10²¹ per cm³ that give the coefficient the carriers' own sign, and leave the Fermi level within 0.5 eV of the gap. At 300 and 600 K its coefficient is under 100 μV/K in size, so the carriers' own conduction of heat would leave a poor thermoelectric.", "The remaining notes are on the crystal's structure and ground state.", "The crystal lies 40 meV per atom above another structure of this formula, one from the Materials Project in space group Pnma.", "The ground state's bands, in r²SCAN+rVV10, touch or overlap only slightly, and that functional can close a real gap."]}, "run_times": {"this_property": ["r²SCAN single point, 2 runs (2 atoms): 5 s (6×6×6 k-mesh) and 5 s (9×9×9 k-mesh) on 4 vCPUs (AMD EPYC).", "r²SCAN single point with band energies, 6 runs (2 atoms, 432 k-points): from 4 s (bands at 32 k-points) to 8 s (bands at 417 k-points) on 4 vCPUs (AMD EPYC), summing to 32 s.", "r²SCAN+SOC single point with band energies, 4 runs (2 atoms, 7×7×7 k-mesh): from 6 s (bands at 35 k-points) to 12 s (bands at 119 k-points) on 4 vCPUs (AMD EPYC), summing to 38 s.", "BoltzTraP2, band interpolation and Boltzmann transport (2 atoms, 4 bands, 401 irreducible k-points): 25 s on 4 vCPUs (AMD EPYC).", "BoltzTraP2, band interpolation and search for valleys (2 atoms, 4 bands, 401 irreducible k-points): 23 s on 4 vCPUs (AMD EPYC).", "Together these used 8.5 vCPU-minutes."]}}